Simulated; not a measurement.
{"formula": "KPrTe2", "space_group": "R-3m", "property": "lattice thermal conductivity", "of": {"temperature_K": 600}, "method": {"name": "the phonons' Boltzmann equation with three-phonon, four-phonon and isotope scattering, and wave-like tunnelling between branches, on forces from r²SCAN+rVV10", "program": "Our DFT code, phono3py 4.13 and FourPhonon 1.3, with our own scripts for the force constants", "known_error": "In our tests near 300 K, some in PBEsol, crystals that were too anharmonic for this method or had imaginary modes came out at 0.3 to 4 times the measured value."}, "notes": ["The 4f levels of Pr, which scatter phonons and hold heat in a real crystal, are left out.", "Wavevectors q are in the reciprocal axes of the conventional cell.", "Our tests of these vibrations against measurement had no crystal with a partly filled 4f shell in the core.", "The values leave out spin–orbit coupling.", "The remaining notes are on the crystal's structure and ground state.", "Pr is calculated as trivalent, with its 4f electrons held in the core, so their moment and levels are left out. Its PAW file is pslibrary's, regenerated with an added f projector that was set by agreement with VASP.", "The gap in r²SCAN+rVV10 is typically 20 to 30% too narrow, by our tests.", "With spin–orbit coupling a gap in r²SCAN+rVV10 is usually too narrow, so it needn't be nearer the real one than the gap without.", "The ground state's values with spin–orbit coupling are our DFT code's without it, plus the changes that VASP finds in r²SCAN, since our DFT code can't add it with our PAW files that hold 4f electrons in the core."], "caution": "Some of these results are doubtful; see the notes after them.", "values": {"conductivity_W_per_m_K": null}, "structure": {"cell": {"a": 4.615, "c": 24.342}, "sites": [["K", "3a", 0, 0, 0], ["Pr", "3b", 0, 0, 0.5], ["Te", "6c", 0, 0, 0.2401]], "relaxed_in": "r²SCAN+rVV10", "starting_structure": "a measured one from the Crystallography Open Database"}, "ground_state": {"method": "r²SCAN+rVV10", "program": "our DFT code", "energy_above_hull_meV_per_atom": 0, "magnetic_order_without_4f_moments": "none"}, "notes_on_the_results": {"notes": ["The conductivity isn't settled, since in displacements as large as thermal motion's at 600 K the cubic forces are 32.5% of the harmonic ones, and we trust force constants of the lattice at rest only up to 30%. Its phonons' widths are on average 3.7% of their frequencies. The fitted force constants give no imaginary phonon.", "The solution itself came to 1.35 W/(m K), as a mean over directions. That and the figures below may be far off, and count as no values. In our tests, crystals that were too anharmonic mostly came out at 0.4 to 0.9 times their measured conductivities, but CuI at 4 times. The force constants were fitted to the forces in 108 randomly displaced supercells, with Born charges found by perturbation theory in our DFT code with r²SCAN.", "By direction, the solution came to 1.60 W/(m K) in the plane of a and b, and 0.86 along c.", "The heat capacity is 1.10 MJ/(m³ K). In displacements as large as classical thermal motion's, the cubic forces are 33% of the harmonic ones. The strongest bonds set that figure, which says little of a loosely held atom. Over all the modes, most of which carry little heat, the phonons' widths are on average 3.7% of their frequencies, and would be 2.0% without four-phonon scattering. Four-phonon collisions make 20% of the scattering of those that carry the heat.", "Half of the heat is carried by phonons below 48 cm⁻¹, and nine tenths below 99, in a spectrum that reaches 167. Half is carried by free paths of over 9.7 nm, in modes that hold 5.7% of the heat capacity. Half is carried by phonons that are faster than 1.5 km/s, and half by those that live longer than 6.2 ps. These medians follow whichever modes still carry the heat, so more scattering can raise them.", "By frequency, in steps of 20 cm⁻¹ from zero, the shares of the heat are 12, 25, 30, 12, 11 and 6%, with 4% above 120. By branch, counted from the lowest at each wavevector, the first 6 carry 24, 27, 28, 4, 4 and 4%, and the other 6 together 9%.", "These are the 8 modes with the largest shares of the heat on this mesh of 3,969 wavevectors, each with its number of equivalent wavevectors, its frequency, speed and lifetime, and their joint share: branch 1 at q = (0, 1/21, 1/3), ×6, 11 cm⁻¹, 1.9 km/s, 77 ps, 1.5%; branch 3 at q = (1/21, 0, 0), ×6, 14 cm⁻¹, 3.6 km/s, 19 ps, 1.4%; branch 2 at q = (1/21, 0, 1/3), ×6, 11 cm⁻¹, 1.9 km/s, 61 ps, 1.2%; branch 3 at q = (0, 0, 1/3), ×2, 14 cm⁻¹, 2.9 km/s, 41 ps, 0.9%; branch 2 at q = (1/21, 0, 0), ×6, 8 cm⁻¹, 2.2 km/s, 31 ps, 0.9%; branch 3 at q = (1/21, 1/21, 0), ×6, 24 cm⁻¹, 3.4 km/s, 15 ps, 0.8%; branch 2 at q = (2/21, 0, 1/3), ×6, 15 cm⁻¹, 1.6 km/s, 67 ps, 0.7%; branch 3 at q = (0, 1/21, 1/3), ×6, 19 cm⁻¹, 3.0 km/s, 14 ps, 0.7%. The modes nearest Γ also stand for the longer waves that the mesh misses, so their shares, and those of the lowest frequencies, depend on the mesh. The four-phonon rates are sampled at random, so the lifetime and share of a mode that is scattered mostly that way can be far off.", "It would be 32% higher without four-phonon scattering, 1% higher with one isotope of each element, and the same by relaxation times, which treat every collision as resisting the flow. Tunnelling between modes gives 8% of it, or 0.10 W/(m K), which is left out of the shares of the heat above. Our own correction for the longest sound waves, which phono3py's mesh samples poorly, gives 3% of the conductivity. In grains of 100 nm, whose walls scatter every phonon, it is 1.19 W/(m K), or 88% as much. That includes 0.10 W/(m K) of tunnelling, which was calculated again with the walls' scattering added to the modes' widths. Of the heat in those grains, tunnelling aside, half is carried below 51 cm⁻¹ and nine tenths below 102, and the lowest three branches carry 76%. With tunnelling, the conductivity within such a grain is 1.42 W/(m K) along a, 1.42 along b and 0.74 along c. Tunnelling isn't calculated again for the mean values without four-phonon scattering and with one isotope of each element, but is held at 0.10 W/(m K).", "By the fitted force constants, the lowest optical mode at Γ is 91 cm⁻¹, moving the atoms mostly perpendicular to c, with 50% of its kinetic energy on Pr and 43% on K; and the lowest mode of the waves that double the cell, at q = (0, 0, 3/2), is 31 cm⁻¹, moving the atoms mostly perpendicular to c, with 57% of its kinetic energy on Te and 43% on Pr. Under 40 cm⁻¹ the fit can be off by tens of cm⁻¹, and can hide a weak instability. A mode can be low because its atoms are heavy, so these shares needn't show which atom is held most loosely.", "A separate calculation of its harmonic spectrum, by frozen waves, found no imaginary mode at its own wavevectors.", "The remaining notes are on the crystal's structure and ground state.", "Learned potentials relaxed some other structures of this formula and put them higher, and DFT didn't calculate them, so one may still be lower.", "The ground state's band edges weren't searched for again with spin–orbit coupling, so its gap with that may be too wide."]}, "run_times": {"this_property": ["Drawing of randomly displaced supercells: 1 s on 4 vCPUs (AMD EPYC).", "Our DFT code, r²SCAN+rVV10 single point, 74 runs: from 11 s (16 atoms, 2×2×2 k-mesh) to 34 s (24 atoms, 8 k-points) on 4 vCPUs (AMD EPYC), summing to 28 min.", "Our DFT code, r²SCAN+rVV10 single point, 38 runs: from 9 s (28 atoms, 8 k-points) to 31 s (32 atoms, 18 k-points) on 16 vCPUs (AMD EPYC), summing to 9.2 min.", "Our DFT code, r²SCAN DFPT permittivity and Born charges with their ground state (4 atoms, 108 k-points, 864-point k-mesh for the field's response in a reduced basis, 1,176-point k-mesh for the sum of the electric susceptibility): 4.6 min on 4 vCPUs (AMD EPYC).", "phono3py and FourPhonon, phonon Boltzmann transport with three-phonon scattering and randomly sampled four-phonon processes, after a fit of force constants to given forces (4 atoms, 3,969 three-phonon q-points): 3.7 min on 16 vCPUs (Intel Xeon).", "Together these used 5.6 vCPU-hours."]}}